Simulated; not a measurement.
{"formula": "CuZnAuO4", "space_group": "Imma", "property": "refractive index and optical absorption", "method": {"name": "r²SCAN by independent particles, moved to HSE06's gap, without excitons, local fields, phonons or spin–orbit coupling", "program": "dft"}, "notes": ["If this gap lies between the filled and the empty d levels of Au and Cu, HSE06 may overstate it, since in pyrite it sets such levels over 1 eV farther apart than GW does (Zhang and Jiang, 2021, Front. Chem. 9, 747972). The onsets would then be too high, and the index too low.", "The onsets share the error of HSE06's gap. In our one test on a compound with trivalent Cu, Ag or Au, the mixed-valent AgO, HSE06's gap was a few tenths of an eV narrower than the measured one, though it often overstates other metals' gaps between d levels.", "Coordinates of k are in the reciprocal axes of the conventional cell.", "The remaining notes are on the crystal's structure and ground state.", "r²SCAN binds monovalent Cu in oxides too weakly against divalent Cu and the metal, by about 0.1 eV for each Cu atom in our test against measurement. So it makes Cu₂O unstable against CuO and Cu, though the real one is stable.", "r²SCAN puts Cu's and Ag's filled d levels too high, so such a compound's gap is typically 0.8 to 1.5 eV too narrow, and can close."], "caution": "Some of these results are doubtful; see the notes after them.", "structure": {"cell": {"a": 5.442, "b": 5.789, "c": 11.471}, "sites": [["Cu", "4c", 0.25, 0.25, 0.25], ["Zn", "4e", 0, 0.25, 0.6464], ["Au", "4a", 0, 0, 0], ["O", "8h", 0, 0.0388, 0.264], ["O", "8i", 0.2422, 0.25, 0.9707]], "relaxed_in": "r²SCAN", "starting_structure": "a calculated one from the Alexandria database"}, "values": {"refractive_index_at_long_wavelengths": 2.48, "electronic_permittivity": 6.15, "refractive_index_at_589_nm": 3.11, "refractive_index_at_589_nm_by_polarisation": {"along a": 3.25, "along b": 3.35, "along c": 2.72}, "birefringence_at_long_wavelengths": 0.676, "birefringence_at_589_nm": 0.634, "abbe_number": null, "onset_of_direct_absorption_at_1_per_μm_eV": 1.91, "onset_above_band_gap_eV": 0.5, "onset_of_direct_absorption_at_10_per_μm_eV": 2.12, "direct_absorption_at_589_nm_per_μm": 9.0, "efficiency_of_an_ideal_solar_cell_0.5_μm_thick_by_direct_absorption_percent": 16.8}, "ground_state": {"method": "r²SCAN", "program": "dft", "energy_above_hull_meV_per_atom": 98, "magnetic_order": "none"}, "notes_on_the_results": {"notes": ["The shift to HSE06's gap, of 1.20 eV, is probably set by d or f levels. It would then be false for the other transitions, and this spectrum far from the real one.", "Every transition is moved up by 1.20 eV, which makes the least direct gap 1.91 eV, as in HSE06. The band gap in HSE06 is 1.41 eV, and without phonons nothing is absorbed between the two.", "The transition across r²SCAN's least direct gap, at a point near k = (0.37, 0.36, 0.6), is weak: its Kane energy 2|p|²/m is 0.02 eV, as a mean over polarisations (0.05 along a, 0.00 along b and 0.02 along c). The first transition at that point whose mean Kane energy is 1 eV or more lies 2.77 eV higher.", "The polarisations' onsets lie close together: their spread, from where one reaches 1 per μm to where all do, is 0.04 eV.", "Up to 9 eV, the mean ε₂, smoothed by 0.1 eV, has peaks of 4.8 at 2.4 eV, 6.0 at 4.3 eV and 5.2 at 5.9 eV.", "Light of 589 nm lies above the direct gap, so the index there is the real part of a complex one, which we haven't tested and which can change fast with the wavelength. The mean index doesn't rise from 656 nm to 486, where it is 3.15 and 2.26, so it has no Abbe number.", "Sunlight (AM1.5G) offers 32.7 mA/cm² above the band gap of 1.41 eV, of which a film 500 nm thick on a mirror, with no reflection at its front, absorbs 16.8 by direct transitions. With only the radiative loss of a perfect absorber with that gap, a film's efficiency would be 16.8%. With so indirect a gap a real film also absorbs with a phonon's help, as silicon does, and could be far more efficient. That is as uncertain as the absorption near the edge.", "The shift exceeds the gap that it corrects, so the strength of the absorption near the edge is uncertain. If p, d or f levels of Au form a band edge, spin–orbit coupling mixes them, which can brighten a weak or forbidden transition, though not one that parity forbids.", "Spin–orbit coupling, which is left out, narrows the least direct gap by 0.06 eV, and may move the onsets by as much.", "In hindsight, the test on AgO probably shows no error of HSE06's."], "on_the_method": {"known_error": "In our test on pyrite, in which so large a shift was set by d levels, this method put the edge of absorption over 1 eV too high."}}, "run_times": {"this_property": ["HSE06 single point with band energies (14 atoms, 75 k-points, bands at 7 k-points): 22 s on 16 vCPUs (AMD EPYC).", "r²SCAN single point with independent-particle optics (14 atoms, 200 k-points, 100-point k-mesh for the optics, 115 bands, k·p interpolation between the k-points): 61 s on 4 vCPUs (AMD EPYC).", "r²SCAN single point with independent-particle optics (14 atoms, 200 k-points, 1 k-point for the optics, 19 empty bands): 29 s on 4 vCPUs (AMD EPYC).", "Together these used 12 vCPU-minutes."]}}